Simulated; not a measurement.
{"formula": "Al6Ge5", "space_group": "R-3c", "property": "point defect", "of": {"defect": "N on Ge's site", "site": ["Ge", "12c", 0, 0, 0.1435]}, "method": {"name": "HSE06 supercell at one k-point, with the atoms held where r²SCAN left them after a search in PBEsol, and corrected for its size", "program": "VASP 6.6.1, with our DFT code for the band gap and the permittivities, our DFT code for the step to the valence-band top, and pydefect 0.10.1 for the correction", "known_error": "Twenty donors' levels were 0.13 eV from measured ones on average, but the eight deeper than 0.1 eV were 0.3 off and the worst 1.2. Any check of this hybrid's levels against measurement, here or in the notes, used r²SCAN's step from the supercell's highest filled level to the valence-band top. None was repeated with the hybrid's own step, which is used here. That step is calculated in our DFT code, and is taken to be the same in VASP."}, "notes": ["Only the nearest neighbours are listed, so longer bonds may be left out."], "caution": "Some of these results are doubtful; see the notes after them.", "structure": {"cell": {"a": 11.456, "c": 11.665}, "sites": [["Al", "36f", 0.0763, 0.2388, 0.4091], ["Ge", "12c", 0, 0, 0.1435], ["Ge", "18e", 0.3498, 0, 0.25]], "relaxed_in": "r²SCAN", "starting_structure": "a calculated one from the Materials Project"}, "values": {"host_band_gap_eV": 0.83, "stable_charges": [1, 0, -1, -3], "further_charges_may_be_stable": true, "transition_levels": [{"charges": "+1/0", "above_valence_band_eV": 0.44, "below_conduction_band_eV": 0.39}, {"charges": "0/-1", "above_valence_band_eV": 0.52, "below_conduction_band_eV": 0.3}, {"charges": "-1/-3", "above_valence_band_eV": 0.63, "below_conduction_band_eV": 0.2}]}, "ground_state": {"method": "r²SCAN", "program": "our DFT code", "energy_above_hull_meV_per_atom": 47, "magnetic_order": "none"}, "notes_on_the_results": {"notes": ["Charges from +1 to −3 were calculated, in a supercell of 66 atoms whose images lie 11.5 Å apart. There, at one mean-value k-point, away from Γ, VASP relaxed 20 defect structures with PBEsol, and then, with r²SCAN, the best at each charge that the defect held. A relaxation stops, often at its first step in the second functional, once it is predicted to gain under 4 meV more in the first or 8 meV in the second, and that gain is counted. One that runs out of steps may have up to 50 meV left. The size correction (after Kumagai and Oba) uses a static permittivity of 32 to 49 by axis. Of two sites it is on the one that is lowest at a charge of +1, by 0.23 eV in PBEsol. Its other charges were started only there, and on another site its levels may differ.", "VASP then ran HSE06 on five of the defect's structures and on the perfect cell, with the atoms held. Those are the states that were stable in r²SCAN or might become so, and the hybrid hasn't tested any other charge. The valence-band top is the perfect cell's highest level, moved by HSE06's own step from its k-point to the true top, and the gap of 0.8 eV is HSE06's by our DFT code. The step from the perfect cell's highest filled level to the valence-band top is 0.34 eV, by two HSE06 runs in our DFT code on r²SCAN's structures: the perfect supercell at its one k-point, and the crystal's own cell on a k-mesh. Having only one k-point shifts that level, usually downwards through the exact exchange, and counting the step from it cancels that error.", "As the Fermi level rises through the gap, the defect's charge goes from +1 to 0, then −1, then −3. (+1/0) lies 0.44 eV above the valence-band top and 0.39 eV below the conduction-band bottom. (0/−1) lies 0.52 eV above the valence-band top and 0.30 eV below the conduction-band bottom. (−1/−3) lies 0.63 eV above the valence-band top and 0.20 eV below the conduction-band bottom. It takes more than one electron at once, but there the charge −2 lies 0.02 eV higher, so near that a negative U isn't shown.", "Counting from the valence-band top, the study from r²SCAN's energies, in the same gap, has (+1/0) at 0.44 eV; (0/−2) at 0.53 eV; (−2/−3) at 0.66 eV.", "At a charge of +1, it has 3 Al at 1.98 Å and 1 Ge at 2.15 Å, where Ge had 1 Ge at 2.48 Å and 3 Al at 2.50 Å. At a charge of 0, with one unpaired electron and 41% of the atoms' spin on one N, three Al and two Ge, it has 3 Al at 1.97 Å and 1 Ge at 2.12 Å, where Ge had 1 Ge at 2.48 Å and 3 Al at 2.50 Å. At a charge of −1, it has 3 Al at 1.95 Å and 1 Ge at 2.09 Å, where Ge had 1 Ge at 2.48 Å and 3 Al at 2.50 Å. At a charge of −3, it has 4 Al at 1.87 to 1.96 Å, where Ge had 1 Ge at 2.48 Å and 3 Al at 2.50 Å (of which 1 Ge is now 3.44 Å away), and lies 1.0 Å off the site, and 2 Al atoms have moved 1.3 to 1.6 Å towards the defect's site.", "That near the conduction-band bottom, and at so high a charge, (−1/−3) may not lie in the gap at all, given the error of the correction for the cell's size.", "The charge 0 is stable by only 0.04 eV, which is within this method's error, so it may not be stable at all.", "The remaining notes are on the crystal's structure and ground state.", "At its size, the gap in r²SCAN is typically 20 to 40% too narrow, by our tests, and can be under half the real one."]}, "run_times": {"this_property": ["Our DFT code, r²SCAN single point (22 atoms, 3×3×3 k-mesh): 7 s on 4 vCPUs (AMD EPYC).", "Our DFT code, HSE06 single point with band energies (22 atoms, 54 k-points, bands at 6 k-points): 5.0 min on 16 vCPUs (AMD EPYC).", "Our DFT code, r²SCAN single point with band energies (22 atoms, 54 k-points, bands at 4 k-points): 11 s on 4 vCPUs (AMD EPYC).", "Our DFT code, r²SCAN DFPT Γ-point phonons, permittivity and Born charges with their ground state (22 atoms, 54 k-points, 250-point k-mesh for the density and further k-points of its own for the field's response): 2.5 min on 16 vCPUs (AMD EPYC).", "pydefect, finite-size charge corrections, 26 runs: 2 to 3 s each on 4 vCPUs, summing to 61 s.", "Our DFT code, HSE06 single point of the perfect supercell for the step to the valence-band top (66 atoms, 1 k-point): 26 s on 16 vCPUs (Intel Xeon).", "Our DFT code, HSE06 single point with band edges for the step to the valence-band top (22 atoms, 64 k-points): 14 s on 16 vCPUs (Intel Xeon).", "Its runs, timed or not, include those on the perfect crystal, and the semilocal search for the defect's structures."]}}